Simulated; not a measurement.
{"formula": "InAlP2", "space_group": "I-42d", "property": "relaxed structure and ground state", "method": {"name": "r²SCAN", "program": "VASP 6.6.1", "in_general": "The crystal is relaxed with density functional theory in VASP, a plane-wave PAW code, using r²SCAN, a meta-GGA functional, with spin. DFT starts from a learned potential's guess (PET-MAD or PET-OMat) where that lies near the starting structure, and from the starting structure too where the guess goes far. A few collinear magnetic orders are tried wherever a moment survives, and the relaxation keeps the starting symmetry unless such an order lowers it. All this is at 0 K, for perfectly ordered crystals, without zero-point energy, spin–orbit coupling, a Hubbard U or long-range dispersion forces. VASP gives the energies, forces and stresses, and our own optimiser moves the atoms and the cell, with the stress corrected for the finite cutoff.", "caveats": ["The real crystal is zinc blende with In and Al at random. This is an ordered model of it, of the chalcopyrite type."]}, "structure": {"cell": {"a": 5.686, "c": 11.316}, "sites": [["In", "4a", 0, 0, 0], ["Al", "4b", 0, 0, 0.5], ["P", "8d", 0.2775, 0.25, 0.125]], "relaxed_in": "r²SCAN", "starting_structure": "a calculated one from the Alexandria database", "before_relaxation": {"space_group": "I-42d", "cell": {"a": 5.725, "c": 11.394}, "sites": [["In", "4a", 0, 0, 0], ["Al", "4b", 0, 0, 0.5], ["P", "8d", 0.2781, 0.25, 0.125]]}}, "values": {"volume_Å3_per_atom": 22.87, "density_g_per_cm3": 3.7, "formation_energy_eV_per_atom": -0.56, "cohesive_energy_eV_per_atom": 3.76, "band_gap_eV": 1.99, "least_direct_gap_eV": 1.99, "magnetic_order": "none"}, "notes_on_the_results": {"notes": ["Relaxed InAlP₂: space group I-42d, 8 atoms in the primitive cell, 22.87 Å³ per atom, 3.70 g/cm³", "Neighbours: In has 4 P at 2.55 Å [InP₄ tetrahedron]. Al has 4 P at 2.37 Å [AlP₄ tetrahedron]. P has 2 Al at 2.37 Å and 2 In at 2.55 Å.", "Formation energy: −0.560 eV per atom, from tetragonal In (space group I4/mmm), fcc Al (space group Fm-3m) and black P (space group Cmce; measured enthalpies usually start from red P or else from white P, which lies higher).", "Magnetism: no moments survive from a start with parallel spins.", "Band gap (r²SCAN): 1.99 eV, direct, at Γ."]}, "run_times": {"this_calculation": ["The learned potential PET-MAD, first guess at the structure, which DFT may not use (8 atoms): 18 s on 4 vCPUs (Intel Xeon).", "VASP, r²SCAN single point, 2 runs (8 atoms): 66 s (147 k-points) and 87 s (32 k-points, spin-polarised, light settings) on 4 vCPUs (Intel Xeon).", "The learned potential PET-OMat, finite-difference Hessian to precondition DFT's relaxation (8 atoms): 7 s on 4 vCPUs (AMD EPYC).", "VASP, r²SCAN relaxation (8 atoms, 32 k-points, 3 steps): 2.5 min on 4 vCPUs (Intel Xeon).", "VASP, r²SCAN single point with band energies (8 atoms, 75 k-points, bands at 49 k-points): 2.6 min on 4 vCPUs (Intel Xeon).", "Together these used 33 vCPU-minutes."]}}